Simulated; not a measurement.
{"formula": "CsAg2InBr6", "space_group": "R3", "property": "electric field gradients and quadrupole couplings", "method": {"name": "r²SCAN+rVV10", "program": "dft", "known_error": "In our tests on 74 crystals, 83 quadrupole couplings of various elements lay typically 10% from the measured ones, and within 25% four times in five, though small ones can be far off."}, "notes": ["The gradients are for atoms at rest. Vzz is the tensor's principal value of largest size. A coupling is the size of eQVzz/h, for the isotope's tabulated quadrupole moment Q (Stone, IAEA, INDC(NDS)-0833, 2021). A site's number counts its element's sites in the structure's order.", "Spin–orbit coupling is left out, which can move the gradients at and beside In. In our tests it moved some heavy elements' by next to nothing, and Bi's in Bi₂Se₃ by over half.", "The remaining notes are on the crystal's structure and ground state.", "r²SCAN+rVV10 puts Cu's and Ag's filled d levels too high, so such a compound's gap is typically 1 to 2 eV too narrow, and can close."], "caution": "Some of these results are doubtful; see the notes after them.", "structure": {"cell": {"a": 7.261, "c": 20.26}, "sites": [["Cs", "3a", 0, 0, 0], ["Ag", "3a", 0, 0, 0.1985], ["Ag", "3a", 0, 0, 0.7291], ["In", "3a", 0, 0, 0.5435], ["Br", "9b", 0.01, 0.3605, 0.1369], ["Br", "9b", 0.1276, 0.7892, 0.2944]], "relaxed_in": "r²SCAN+rVV10", "starting_structure": "a calculated one from the Alexandria database"}, "values": {"sites": {"Cs": {"Vzz_1e21_V_per_m2": 6.82, "asymmetry": 0.0, "isotope": "133Cs", "quadrupole_coupling_size_MHz": 0.566, "highest_NQR_line_MHz": 0.121}, "Ag1": {"Vzz_1e21_V_per_m2": 1.0, "asymmetry": 0.0}, "Ag2": {"Vzz_1e21_V_per_m2": -1.92, "asymmetry": 0.0}, "In": {"Vzz_1e21_V_per_m2": -0.99, "asymmetry": 0.0, "isotope": "115In", "quadrupole_coupling_size_MHz": 18.5, "highest_NQR_line_MHz": 3.08}, "Br1": {"Vzz_1e21_V_per_m2": 24.5, "asymmetry": 0.85, "Vzz_axis": "towards a neighbouring In", "isotope": "79Br", "quadrupole_coupling_size_MHz": 183, "highest_NQR_line_MHz": 102}, "Br2": {"Vzz_1e21_V_per_m2": -19.0, "asymmetry": 0.93, "Vzz_axis": "at right angles to c", "isotope": "79Br", "quadrupole_coupling_size_MHz": 142, "highest_NQR_line_MHz": 80.4}}}, "ground_state": {"method": "r²SCAN+rVV10", "program": "dft", "energy_above_hull_meV_per_atom": 71, "magnetic_order": "none"}, "notes_on_the_results": {"notes": ["By Löwdin's projections, Br1's p orbital along the axis of Vzz holds 1.66 electrons, and the two across it 1.89 each on average; Br2's p orbital along the axis of Vzz holds 1.88 electrons, and the two across it 1.76 each on average. These counts move charge from anions to cations, so they compare only between sites with like neighbours, and to about 0.03 electron. In our tests such counts followed large changes of a gradient, but not always those of about 10%.", "Where the asymmetry is near 1, Vzz's sign and axis say little."]}, "run_times": {"this_property": ["r²SCAN+rVV10 single point with electric field gradients (10 atoms, 5×5×5 k-mesh): 44 s on 4 vCPUs (Intel Xeon).", "r²SCAN+rVV10 single point (10 atoms, 5×5×5 k-mesh): 51 s on 4 vCPUs (Intel Xeon).", "Together these used 6.3 vCPU-minutes."]}}